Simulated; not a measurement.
{"material": "TiCo₂Ga on diamond(001)", "family": "contacts to diamond", "design": {"semiconductor": "diamond", "face": "(001)", "contact": "TiCo2Ga", "termination": null}, "method": "Our DFT code. The contact is strained by up to 7% to fit the semiconductor's face, in up to eight orientations. For each, the learned potential PET-MAD searches where the two crystals end and how their outer atoms lie. Cells are ranked by its interface energy plus its energy for straining 1 nm of the contact. The lowest four, of those within 0.4 J/m² of the lowest, are relaxed in r²SCAN with PAW at 480 eV. Each alternates semiconductor and contact, with no vacuum and two interfaces, which are searched separately. Unless the face is polar, its barrier is the mean of the two. The electrostatic potential in the semiconductor's middle places the bulk's HSE06 band edges against r²SCAN's Fermi level, and the result is the mean over the cells. A cell's k-mesh is shifted to leave out the zone's centre and its other high-symmetry points, so that r²SCAN's narrow gap holds the Fermi level back less. VASP supplied the edges' small steps from the k-mesh to the true extrema, and the valence edge's rise by spin–orbit coupling.", "check_against_measurements": {"summary": "This method failed its comparison with measurements on such contacts. Against published hole barriers of 38 contacts on bare or terminated diamond, it was 0.62 eV off (root mean square), and 0.31 eV too high on average. The difference between two contacts or terminations was 0.66 eV off, which ties with the 0.67 eV of predicting none. Compounds and interface energies are unchecked. That comparison came before terminated faces were made to keep their order, and a rerun of most of those cases was no better. The calculated gap is 5.30 eV, against a measured 5.47 (as quoted by Baumann and Nemanich, Journal of Applied Physics 83, 2072, 1998). So these values are this method's, and aren't known to be a real contact's.", "properties": {}}, "no_result": "1 of its 1 cells gave no result, as their electrons didn't reach self-consistency, their distances or energies were impossible, or their runs were lost.", "run_times": ["structure search with the learned potential PET-MAD (131 atoms): 810 s on 16 vCPUs (Intel Xeon).", "r²SCAN relaxation in our DFT code (131 atoms): 5,336 s on 16 vCPUs (Intel Xeon).", "a step, with no result: 14,239 s on 16 vCPUs (Intel Xeon)."]}